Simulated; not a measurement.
{"formula": "LaY4In5", "space_group": "P4/mmm", "property": "surface energy and work function", "of": {"face": "(1 1 0)", "termination": "LaY4In5, with LaY4In5 at 2.69 Å beneath it as cut"}, "method": {"name": "r²SCAN on a slab", "program": "dft", "known_error": "In our r²SCAN tests, work functions were 0.2 eV too low on average and up to 0.7 (37 faces of 16 crystals), and five elements' mean surface energies within 21% of measurement; compounds' are untested."}, "notes": ["The surface stress is rough: in our test on one face of a metal, it went from 0.8 to 1.9 N/m with the mesh and the thickness.", "The cut breaks 15.7 Y–In (3.24 to 3.26 Å), 7.9 Y–Y (3.80 Å), 3.9 La–In (3.43 Å) and 2.0 La–La (3.80 Å) bonds per nm², for the two new faces together.", "The slab is bare and stoichiometric. A learned potential (PET-OMat) chose its cut and starting positions, from which r²SCAN relaxed it. A reconstruction may have been missed, and no other thickness was tried."], "structure": {"cell": {"a": 3.799, "c": 18.93}, "sites": [["La", "1a", 0, 0, 0], ["Y", "2g", 0, 0, 0.208], ["Y", "2g", 0, 0, 0.4025], ["In", "1d", 0.5, 0.5, 0.5], ["In", "2h", 0.5, 0.5, 0.1123], ["In", "2h", 0.5, 0.5, 0.3052]], "relaxed_in": "r²SCAN", "starting_structure": "a calculated one from the Alexandria database", "slab": {"atoms": 40, "thickness_A": 10.7, "surface_cell": {"a": 5.37, "b": 18.93, "gamma": 90.0}}}, "values": {"surface_energy_J_per_m2": 0.92, "work_function_eV": 3.43, "tensile_surface_stress_averaged_over_directions_N_per_m": 1.4, "outer_atoms_move_out_from_slab_middle_A": {"La": 0.17, "Y": 0.09, "In": {"least": -0.08, "greatest": 0.04}}}, "ground_state": {"method": "r²SCAN", "program": "dft", "energy_above_hull_meV_per_atom": 17, "magnetic_order": "none"}, "run_times": {"this_property": ["The learned potential PET-OMat, first guess at the structure, which DFT may not use (10 atoms): 13 s on 4 vCPUs (AMD EPYC).", "The learned potential PET-OMat, screening and relaxations of candidate slabs, 3 runs (at most 112 atoms): from 27 s (1 face) to 2.4 min (15 faces) on 16 vCPUs (Intel Xeon), summing to 3.3 min.", "r²SCAN relaxation in a fixed cell, 5 runs (cell with vacuum): from 11 s (10 atoms, 100 k-points, 4 steps) to 37 s (30 atoms, 20 k-points, 5 steps) on 16 vCPUs (AMD EPYC), summing to 2.1 min.", "r²SCAN single point, 8 runs: from 7 s (10 atoms, 900 k-points) to 76 s (30 atoms, 45 k-points, cell with vacuum) on 16 vCPUs, summing to 4.3 min.", "r²SCAN single point (10 atoms, 225 k-points, cell with vacuum): 70 s on 4 vCPUs (Intel Xeon).", "Together these used 2.7 vCPU-hours.", "These runs were for 5 cuts of its faces together."]}}